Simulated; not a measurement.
{"formula": "Ca5Ga4", "space_group": "C2/m", "property": "electric field gradients and quadrupole couplings", "method": {"name": "r²SCAN", "program": "dft", "known_error": "In our tests on 74 crystals, 83 quadrupole couplings of various elements lay typically 10% from the measured ones, and within 25% four times in five, though small ones can be far off."}, "notes": ["The gradients are for atoms at rest. Vzz is the tensor's principal value of largest size. A coupling is the size of eQVzz/h, for the isotope's tabulated quadrupole moment Q (Stone, IAEA, INDC(NDS)-0833, 2021). A site's number counts its element's sites in the structure's order."], "caution": "Some of these results are doubtful; see the notes after them.", "structure": {"cell": {"a": 10.818, "b": 4.682, "c": 10.561, "beta": 113.33}, "sites": [["Ca", "2a", 0, 0, 0], ["Ca", "4i", 0.1061, 0, 0.398], ["Ca", "4i", 0.246, 0, 0.8268], ["Ga", "4i", 0.3954, 0, 0.3832], ["Ga", "4i", 0.4464, 0, 0.1702]], "relaxed_in": "r²SCAN", "starting_structure": "a calculated one from the Alexandria database"}, "values": {"sites": {"Ca1": {"Vzz_1e21_V_per_m2": 5.41, "asymmetry": 0.36, "isotope": "43Ca", "quadrupole_coupling_size_MHz": 5.34, "highest_NQR_line_MHz": 1.13}, "Ca2": {"Vzz_1e21_V_per_m2": -0.53, "asymmetry": 0.17, "isotope": "43Ca", "quadrupole_coupling_size_MHz": 0.524, "highest_NQR_line_MHz": 0.112}, "Ca3": {"Vzz_1e21_V_per_m2": -0.18, "asymmetry": 0.51, "isotope": "43Ca", "quadrupole_coupling_size_MHz": 0.182, "highest_NQR_line_MHz": 0.038}, "Ga1": {"Vzz_1e21_V_per_m2": 4.96, "asymmetry": 0.97, "Vzz_axis": "at 89° to its shortest bond (to Ga)", "isotope": "69Ga", "quadrupole_coupling_size_MHz": 20.5, "highest_NQR_line_MHz": 11.8}, "Ga2": {"Vzz_1e21_V_per_m2": 5.76, "asymmetry": 0.58, "Vzz_axis": "at 88° to its shortest bond (to Ga)", "isotope": "69Ga", "quadrupole_coupling_size_MHz": 23.8, "highest_NQR_line_MHz": 12.6}}}, "ground_state": {"method": "r²SCAN", "program": "dft", "energy_above_hull_meV_per_atom": 33, "magnetic_order": "none"}, "notes_on_the_results": {"notes": ["By Löwdin's projections, Ga1's p orbital along the axis of Vzz holds 0.81 electrons, and the two across it 0.90 each on average; Ga2's p orbital along the axis of Vzz holds 0.88 electrons, and the two across it 0.92 each on average. These counts move charge from anions to cations, so they compare only between sites with like neighbours, and to about 0.03 electron. In our tests an imbalance of under 0.2 electron followed the gradient poorly.", "At Ca1, Ca2 and Ca3, a coarser mesh of k-points may change the gradient by up to a quarter, or by 0.04 × 10²¹ V/m² where it is small.", "Where the asymmetry is near 1, Vzz's sign and axis say little."]}, "run_times": {"this_property": ["r²SCAN single point with electric field gradients, 2 runs (9 atoms): 23 s (882 k-points) and 28 s (1,620 k-points) on 16 vCPUs (AMD EPYC).", "r²SCAN single point (9 atoms, 450 k-points): 16 s on 16 vCPUs (AMD EPYC).", "Together these used 18 vCPU-minutes."]}}